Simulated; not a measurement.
{"step": "Ru(CH2)* → Ru* + CH2*", "face": "Ru(0001)", "about": "Part of a network of reactions for the thermal atomic layer deposition of Ru on itself. The slab was cut from the crystal at rev-vdW-DF2's lattice (a = 2.711, c = 4.276 Å), and is 6.4 Å thick, with its lowest 50% of atoms held. In rev-vdW-DF2's tests of this slab with Cl, CO and an adatom, a finer k-mesh than the energies' moved an energy of adsorption by up to 0.01 eV (0.5%), a wider cell (where the site was the same) by 0.01 eV (0.6%), and more held layers by 0.07 eV (3.3%), where the percentages are of those energies' mean size.", "method": "Plane-wave PAW DFT in our DFT code. rev-vdW-DF2 made the structures and vibrations, from starts that learned potentials proposed, and r²SCAN+rVV10, optB88-vdW and RPBE are single points on those structures. optB88-vdW is close kin to rev-vdW-DF2, so their agreement shows little, and RPBE has no dispersion, so it binds large fragments too weakly. A star marks what is adsorbed. Each fragment is alone in its cell on a clean face, where a film that grows is crowded and rough. Energies are electronic, with no zero-point energy unless they say so. The slab is Ru64, with its lowest 32 atoms held, in a cell of 1.02 nm² by 22.5 Å, with a dipole correction. Its k-mesh is 2×2 shifted for structures and 3×3 shifted for energies, which are extrapolated from a Gaussian smearing of 0.2 eV. Each energy had a search for lower electronic states. rev-vdW-DF2's also tested for a magnet, and the other methods have spin only where it found one. Wavenumbers are with the slab held still, so by the reduced mass the stretch of a bond to one of its atoms is too low, by up to about half where that atom is much the lighter. Reactants and products are each at their lowest found, and apart, from runs that aren't among those timed here. Atoms count as bonded within 1.22 times the sum of their covalent radii plus 0.1 Å, and hollows of different stacking aren't told apart.", "search": "The learned potential PET-MAD began 18 scans and 40 guesses with the bonds half made, and refined the lowest, which it also tried at 24 other places. Another learned potential climbed from 32 copies of the lowest tops. DFT tried 1 of the lowest paths, and a lower one may exist. Moves between sites and conformers are taken to be faster than the step. One calculator jumped between all these structures, which is the likely cause of any warning on its trajectory's energy.", "known_errors": ["Against 15 barriers of small molecules on Ru, Rh, Ir and NiAl, derived from measurements (three are those of functionals that match molecular beams, one of them RPBE), the mean absolute error was 0.41 eV (46% of the mean size) in rev-vdW-DF2, 0.50 (55%) in r²SCAN+rVV10, 0.35 (39%) in optB88-vdW and 0.16 (18%) in RPBE. On average rev-vdW-DF2 put the 7 from the gas 0.56 eV (77%) too low, the 5 splittings on the surface 0.29 eV (31%) too low and the 3 recombinations 0.28 eV (22%) too high. In rev-vdW-DF2, 29 differences between them of over 0.2 eV (0.87 on average) were 58% off, and 86% had the right sign. So rev-vdW-DF2 missed our pass mark (0.2 eV and 25%, with differences under 50% off and 85% right in sign). RPBE met it. Trends between faces are barely tested. No measured case had a halogen, a precursor or a large ligand, or was on Mo or a silicide.", "In all 26 whole reactions that were checked against tabulated enthalpies (of metal halides, carbonyls and RuO₄), all four methods put the way from the gaseous precursor to the film too far uphill, by a mean 1.6 to 1.9 eV a molecule (47% to 57% of the mean size). Their spread doesn't show this error, and how it's shared among the steps is unknown.", "A random 162 steps were searched again on PET-MAD alone, about three times as hard and from another seed. In rev-vdW-DF2 its top was over 0.1 eV lower (about 14% of a typical barrier) in 24, and that much higher in 11. Only 10 of the lower ones were converged saddles that lead to the products, and those were at most 0.5 eV lower.", "As a test of the program alone, VASP made r²SCAN+rVV10 single points on the same structures for 1099 steps of smaller fragments without spin. Its barriers differed from our DFT code's by a mean 0.004 eV (0.6% of their mean size), and by at most 0.03."], "outcome": "The top is a saddle that was converged on DFT's forces, with a negative curvature along its mode. DFT relaxations from its two sides gave the structures before and after it. Those could stop at 0.05 eV/Å, so either may be a shelf and no true minimum.", "top_above_the_reactants_eV": {"rev-vdW-DF2": 0.18, "r²SCAN+rVV10": 0.22, "optB88-vdW": 0.25, "RPBE": 0.31, "range": "0.13 eV, 54% of their mean size (0.07 eV without RPBE)"}, "reaction_energy_eV": {"rev-vdW-DF2": -0.21, "r²SCAN+rVV10": -0.21, "optB88-vdW": -0.14, "RPBE": -0.07, "range": "0.14 eV, 89% of their mean size (0.07 eV without RPBE)", "signs": "agree"}, "rates": {"about": "By transition-state theory, at kT/h over the highest in free energy of the top and the two sides, with no tunnelling, diffusion or count of equivalent paths. Where two fragments meet, a constant is per site, and is to be multiplied by both coverages. The adsorbate's atoms vibrate harmonically on a rigid slab, with imaginary modes and those under 50 cm⁻¹ raised to that, which understates the entropy of what is loosely bound.", "°C": [200, 300, 400], "forward": {"rev-vdW-DF2_zero_point_change_to_the_top_eV": -0.06, "rev-vdW-DF2_prefactor_over_the_top_at_300_°C_per_s": "4.7e+12", "log10_rate_constant_per_s": {"rev-vdW-DF2": [11.4, 11.7, 11.8], "r²SCAN+rVV10": [11.0, 11.3, 11.5], "optB88-vdW": [10.7, 11.1, 11.3], "RPBE": [10.0, 10.5, 10.8], "range": [1.4, 1.2, 1.0], "range_without_RPBE": [0.7, 0.6, 0.5]}}, "backward": {"rev-vdW-DF2_zero_point_change_to_the_top_eV": 0.0, "rev-vdW-DF2_prefactor_over_the_top_at_300_°C_per_s": "6.8e+12", "log10_rate_constant_per_s": {"rev-vdW-DF2": [8.7, 9.5, 10.0], "r²SCAN+rVV10": [8.2, 9.1, 9.7], "optB88-vdW": [8.7, 9.5, 10.0], "RPBE": [8.8, 9.5, 10.0], "range": [0.6, 0.4, 0.3], "range_without_RPBE": [0.5, 0.4, 0.3]}}}, "in_rev-vdW-DF2": {"apart": {"Ru(CH2)*": "Ru to 3 Ru; C to 1 Ru", "Ru*": "Ru to 3 Ru", "CH2*": "C to 3 Ru; H to 1 Ru"}, "along_the_path": {"before": {"eV_against_the_top_on_the_structures_mesh": -0.15, "parting_Ru1–C2_Å": 2.07, "bonded": "Ru to 3 Ru; C to 2 Ru; H to 1 Ru"}, "top": {"eV_against_the_top_on_the_structures_mesh": 0.0, "parting_Ru1–C2_Å": 2.5, "bonded": "Ru to 3 Ru; C to 3 Ru; H to 1 Ru"}, "after": {"eV_against_the_top_on_the_structures_mesh": -0.07, "parting_Ru1–C2_Å": 2.97, "bonded": "Ru to 3 Ru; C to 3 Ru; H to 1 Ru"}}, "at_the_top": {"bonds_to_the_slab_Å": {"Ru1–Ru(s)": [2.35, 2.4, 2.46], "C2–Ru(s)": [2.05, 2.24, 2.35], "H3–Ru(s)": [1.97]}, "own_bonds_Å": {"Ru1–C2": 2.5, "C2–H3": 1.16, "C2–H4": 1.1}, "bader_charge_e": -0.41, "bader_charges_e": {"Ru1": 0.06, "C2": -0.54, "H3": 0.01, "H4": 0.07}, "work_function_eV": {"clean": 5.3, "with_it": 4.7}, "d_band_centre_of_the_bonded_atoms_when_clean_eV": -1.46, "largest_move_of_a_slab_atom_Å": 0.17, "wavenumbers_cm-1": "166i 119 120 209 262 485 505 578 716 1345 2382 2961", "structure_Å": "Ru1 0.00 0.00 1.78; C2 -1.16 2.20 1.59; H3 -2.12 1.63 1.92; H4 -0.92 2.86 2.44; Ru(s) -1.40 -0.79 0.07; Ru(s) 1.53 -0.75 0.09; Ru(s) 0.11 1.74 0.05; Ru(s) -2.67 1.67 0.03; Ru(s) -1.28 3.98 0.06"}}, "run_times": ["a search for a fragment's poses with the learned potential PET-MAD (68 atoms): 95 s on 16 vCPUs (AMD EPYC).", "a search for a step's saddles with the learned potential PET-MAD (68 atoms): 652 s on 16 vCPUs (Intel Xeon).", "rev-vdW-DF2 search for a saddle and its ends in our DFT code, with the learned potential PET-MAD choosing the steps (68 atoms): 362 s on 16 vCPUs (Intel Xeon).", "rev-vdW-DF2 relaxation of a slab in our DFT code (64 atoms): 29 s on 16 vCPUs (AMD EPYC).", "rev-vdW-DF2 single point on a slab in our DFT code, with a search for lower electronic states, 3 runs (64 to 68 atoms): 16 to 386 s each on 16 vCPUs (AMD EPYC, Intel Xeon).", "r²SCAN+rVV10 single point on a slab in our DFT code, with a search for lower electronic states, 2 runs (64 to 68 atoms): 130 to 419 s each on 16 vCPUs (AMD EPYC, Intel Xeon).", "optB88-vdW single point on a slab in our DFT code, with a search for lower electronic states, 2 runs (64 to 68 atoms): 32 to 131 s each on 16 vCPUs (AMD EPYC, Intel Xeon).", "RPBE single point on a slab in our DFT code, with a search for lower electronic states, 2 runs (64 to 68 atoms): 24 to 40 s each on 16 vCPUs (AMD EPYC).", "searches for saddles and their ends with a learned potential, and not DFT (68 atoms): 5 s on one shared H100.", "rev-vdW-DF2 force constants of an adsorbate by finite differences in our DFT code (68 atoms): 329 s on 16 vCPUs (AMD EPYC)."]}